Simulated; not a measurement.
{"formula": "La6Ir4Pd", "space_group": "I-42m", "property": "orbital make-up of the electronic states", "method": {"name": "r²SCAN, with Löwdin's projections of the states", "program": "our DFT code", "known_error": "In our tests on 61 crystals, our DFT code and VASP agreed within 0.05 eV on a centre and 1 point on a share nine times in ten, but another choice of orbitals often changes a share by 10 to 60% of itself, and typically moves a centre by 0.1 eV, or by 0.3 for an early metal's d and 0.7 for a metal's p."}, "notes": ["Our DFT code projects the states on free atoms' orbitals, made orthogonal by Löwdin's method, and our own script averages over energy, so counts and shares are approximate.", "A shell's centre is the mean energy of the middle 80% of its filled states, over all its element's atoms, and its marks are the means around their 10% and 90% points. Its count includes its share of the bonds, so a formally empty shell has one too.", "Energies are from the Fermi level, and states are counted down to −12 eV, or −17 for La 5d. A shell may have gaps between its marks, so its centre is a mean and needn't be a level. Weight in a distant band can pull a mark far out, and the centre too.", "Densities of states are of both spins, and are converged to about 5%, except beside narrow peaks and in dips. Those at the Fermi level are averaged over about 0.1 eV, so beside a steep edge they take in its tail.", "The rest of the states lies in shells that aren't named, such as most elements' outer s, or in no orbital, as between the atoms. Most metals' empty p shells aren't projected on, so their neighbours' counts and shares take in part of that weight.", "The d shell of La is wide enough to take in part of the neighbours' states, so its weight in the filled states and at the Fermi level can be too high.", "The f shell of La is empty in the free atom, so its count is mixed in from other states, and its weight in the filled states and at the Fermi level depends much on the projection.", "These states are calculated without spin–orbit coupling, which would split Ir 5d."], "structure": {"cell": {"a": 5.854, "c": 16.509}, "sites": [["La", "4c", 0, 0.5, 0], ["La", "8i", 0.2334, 0.2334, 0.3214], ["Ir", "8i", 0.2301, 0.2301, 0.1385], ["Pd", "2a", 0, 0, 0]], "relaxed_in": "r²SCAN", "starting_structure": "a calculated one from the Alexandria database"}, "values": {"filled_shells": {"La 5d": {"electrons_per_atom": 2.1, "centre_eV": -2.44, "lower_mark_eV": -4.1, "upper_mark_eV": -0.4}, "La 4f": {"electrons_per_atom": 0.2, "centre_eV": -2.07, "lower_mark_eV": -3.5, "upper_mark_eV": -0.5}, "Ir 5d": {"electrons_per_atom": 8.1, "centre_eV": -2.32, "lower_mark_eV": -3.3, "upper_mark_eV": -1.5}, "Pd 4d": {"electrons_per_atom": 9.2, "centre_eV": -3.55, "lower_mark_eV": -4.3, "upper_mark_eV": -1.9}}, "states_at_the_fermi_level_per_eV_per_atom": 0.57, "mean_states_per_eV_per_atom_in_ranges_from_the_fermi_level": {"−1.5 to 0 eV": 0.48, "−0.3 to 0 eV": 0.51, "0 to 0.3 eV": 0.65, "0 to 1.5 eV": 0.9}, "shares_at_the_fermi_level_percent": {"La 5d": 58, "Ir 5d": 12, "La 4f": 6, "Pd 4d": 2, "the rest": 23}, "states_at_the_fermi_level_per_eV_per_atom_of_its_element": {"La 5d": 0.6, "La 4f": 0.057, "Ir 5d": 0.18, "Pd 4d": 0.11}}, "ground_state": {"method": "r²SCAN", "program": "our DFT code", "energy_above_hull_meV_per_atom": 80, "magnetic_order": "none"}, "notes_on_the_results": {"notes": ["Within 1.5 eV of the Fermi level the density of states, per eV and atom and averaged over about 0.1 eV, is highest (1.56) at the lower end of that range. Within 1.5 eV of the Fermi level it is lowest (0.074) at −1.20 eV."]}, "run_times": {"this_property": ["Our DFT code, r²SCAN single point with density of states (11 atoms, 7×7×7 k-mesh, 12×12×12 k-mesh for the density of states): 81 s on 16 vCPUs (AMD EPYC)."]}}